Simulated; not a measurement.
{"formula": "Mn2CoAu", "space_group": "P4/mmm", "property": "magnetocrystalline anisotropy and orbital moments", "method": {"name": "r²SCAN with spin–orbit coupling, in the projected form, by second variation, summed by tetrahedra", "program": "dft", "known_error": "On 20 ferromagnetic metals in our tests, given their measured structures and orders, it had the measured easy direction for 16 and the anisotropy constant within a factor of two for 10, but another order can reverse its sign. r²SCAN has no unique form for spins that can tilt. On 60 random magnets with small cells, in the DFT code but with smearing, older PAW data and coarser k-meshes, the spin–orbit part in its multicollinear form, which we trust less, differed from the projected form's by a median of 21%, and had the other sign for 6. In the projected form, second variation came within 10% of self-consistent runs for 56 of the 58 of those that had both."}, "notes": ["These values belong to the calculated collinear order, which may well not be the real one, and another order would have others.", "With so heavy an element, second variation can be a third off a self-consistent result.", "The anisotropy is for 0 K, and includes the dipolar energy. We haven't tested the orbital moments against measurements.", "The remaining notes are on the crystal's structure and ground state.", "r²SCAN puts the magnetic metals Cr, Fe and Co too low in energy beside many of their compounds, so one that has been made can seem unstable, most of all where that element is among its competing phases.", "r²SCAN can give a metal moments that are too large, or that the real one lacks, and can choose the wrong order.", "r²SCAN's large moments on Mn made several metals' volumes over 5% too large in our tests."], "values": {"anisotropy_constant_MJ_per_m3": -10.5, "anisotropy_energy_meV_per_magnetic_atom": -1.2, "easy_plane_at_right_angles_to": "c", "direction_is_clear_of_the_k_point_error": true, "orbital_moments_μB": {"spins along c": {"Mn": 0.006, "Co": 0.051}, "spins along a": {"Mn": 0.003, "Co": 0.054}}}, "structure": {"cell": {"a": 3.096, "c": 5.945}, "sites": [["Mn", "2g", 0, 0, 0.2254], ["Co", "1c", 0.5, 0.5, 0], ["Au", "1d", 0.5, 0.5, 0.5]], "relaxed_in": "r²SCAN", "starting_structure": "a calculated one from the Alexandria database"}, "ground_state": {"method": "r²SCAN", "program": "dft", "energy_above_hull_meV_per_atom": 14, "magnetic_order": "antiferromagnetic"}, "notes_on_the_results": {"notes": ["In the calculated order, spins are parallel out to 3.10 Å, and opposed in all of the Mn–Mn pairs at 3.26 Å and in none at 4.09 Å. The real crystal's pattern can be another.", "Spin–orbit coupling is added to the collinear state by second variation. In r²SCAN the spin moments within atomic spheres are Mn ±3.80, Co ±1.70 μB. The magnetic atoms are taken to be those of Mn and Co.", "The spins lie in the plane at right angles to c. Along c they cost 1.25 meV per magnetic atom more, so K = −10.51 MJ/m³, to within about 0.23 from the k-points and how they are summed.", "In meV per magnetic atom, the energy along a less that along c is made of −1.04 from spin–orbit coupling in second variation with smearing, −0.02 from removing the smearing and −0.18 from the dipolar fields between the atoms (without a sample's shape). Half the change in each element's spin–orbit energy is Mn +0.14, Co +0.01, Au −1.16. That splits what two elements cause together equally between them, and would add up to the first part if second order were exact.", "Orbital moments are means over a site's atoms, projected on orthogonalised (Löwdin) atomic orbitals, in second variation, and positive where parallel to the atom's spin.", "The dipolar part is summed over the spin density of the run without spin–orbit coupling. It leaves out each atom's field on itself, taking an atom to be all the points that lie nearest to it.", "In its projected form, r²SCAN sees the spin density only along the direction that is being tested, so a tilt of the spins away from that direction has no exchange field.", "The finest k-mesh has 3,456 points. The directions' energies are summed on it by tetrahedra, which have no smearing but converge more slowly with the k-mesh. The density, the spin and orbital moments and the elements' shares have a Gaussian smearing of 0.1 eV. The PAW data and the cutoff, of 561 eV, are the defaults of the DFT code."]}, "run_times": {"this_property": ["r²SCAN single point (8 atoms, 432 k-points, spin-polarised): 16 s on 4 vCPUs (Intel Xeon).", "NumPy and SciPy, dipolar sum over the spin density: 3 s on 4 vCPUs (Intel Xeon).", "r²SCAN single point with force-theorem magnetic anisotropy, continued from the converged state (8 atoms, 432 k-points, 3,456-point k-mesh for the non-self-consistent bands, spin-polarised): 2.8 min on 4 vCPUs (Intel Xeon).", "Together these used 12 vCPU-minutes."]}}